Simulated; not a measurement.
{"formula": "AlAs", "space_group": "F-43m", "property": "the thermal expansion, the Grüneisen parameter, and the volume and bulk modulus when warm", "method": {"name": "quasi-harmonic phonons, starting from the crystal as relaxed in r²SCAN", "program": "The DFT code; the learned potential PET-OMAD; the learned potential PET-MAD; the learned potential PET-OMat", "settings": {"functional": "r2SCAN", "axes": false}, "run_in": "r²SCAN", "by_quantity": ["bulk modulus: r²SCAN, Reuss's bound at 300 K", "Grüneisen parameter, linear thermal expansion: r²SCAN, quasi-harmonic to first order, at 300 K", "heat capacity: r²SCAN, quasi-harmonic to first order, at constant pressure, with the electrons' part, if any, at 300 K", "mean linear thermal expansion: r²SCAN, quasi-harmonic to first order"], "in_general": "Phonons at a few wavevectors are calculated with the crystal pulled and pushed, after relaxing it in the chosen functional. Grüneisen's relation gives the expansion, at the volume of 0 K. Further anharmonicity and magnetic disorder are left out. For 50 simple crystals at 300 K, PBEsol and r²SCAN were typically 5–10% off measurement, and one time in ten a quarter off (Adachi, 2009; Corruccini and Gniewek, 1961; others). The DFT code gives the forces and stresses. Our own scripts take the compliance and the phonons by finite differences, and sum over the modes. Learned potentials, on structures that they relaxed, usually guide the choice of wavevectors and swelling.", "caveats": ["Learned potentials only chose its wavevectors and screened its stability.", "This first-order formula was chosen here over the full quasi-harmonic one because it matched measured expansions better, and this crystal may have been among those compared."]}, "caution": "Some of these results are doubtful; see the notes after them.", "values": {"mean_linear_thermal_expansion_at_300_K_by_r²SCAN_in_10⁻⁶/K": 4.5, "mean_linear_thermal_expansion_from_300_to_1000_K_by_r²SCAN_in_10⁻⁶/K": 5.3, "mean_Grüneisen_parameter_at_300_K_by_r²SCAN": 0.63, "thermal_pressure_coefficient_at_300_K_by_r²SCAN_in_MPa/K": 1.01, "Reuss_bulk_modulus_at_300_K_by_r²SCAN_in_GPa": "74.3 (and 76.0 at 0 K without vibrations)", "heat_capacity_at_constant_pressure_at_300_K_by_r²SCAN_in_J/(K·mol_of_atoms)": 22.0, "volume_at_300_K_with_vibrations_by_r²SCAN_in_Å³_per_atom": "23.03 (and 22.89 without them)", "mean_linear_thermal_expansion_at_300_K_in_the_full_quasi-harmonic_approximation_by_r²SCAN_in_10⁻⁶/K": 4.6, "share_of_the_positive_part_of_the_expansion_at_300_K_that_modes_with_a_negative_Grüneisen_parameter_cancel_by_r²SCAN_in_%": 20}, "structure": {"cell": {"a": 5.678}, "sites": [["Al", "4a", 0, 0, 0], ["As", "4c", 0.25, 0.25, 0.25]], "relaxed_in": "r²SCAN", "starting_structure": "a measured one from the Crystallography Open Database"}, "notes_on_the_results": {"notes": ["Thermal expansion, quasi-harmonic to first order, in the DFT code with r²SCAN. The phonons are frozen waves at 6 special wavevectors, in supercells of up to 12 atoms, with the crystal pulled and pushed by up to 0.8%. The wavevectors were chosen by the learned potentials PET-OMAD and PET-MAD, which give 3.7 and 5.0 × 10⁻⁶/K for the mean coefficient, on structures that the potentials relaxed and DFT didn't. In our tests such a set typically missed a denser one's mean coefficient by 1%, and one time in ten by 4%.", "At 300 K the mean linear coefficient is 4.5 × 10⁻⁶/K. The mean coefficient is 0.8 at 100 K, 3.4 at 200 K, 5.0 at 400 K, 5.2 at 500 K, 5.4 at 700 K, 5.5 at 1000 K and 5.6 at 1300 K, and averages 5.3 from 300 to 1000 K. The modes and the stiffness are kept as at 0 K, so a real crystal's coefficient usually rises further when hot.", "At 300 K the coefficient is the mean Grüneisen parameter, 0.63, times the heat capacity, 1.59 J/(K cm³), over three times the bulk modulus, 74.8 GPa by Reuss's bound, all at the volume that zero-point motion gives at 0 K. The first two multiply to the thermal pressure coefficient, by which the pressure rises at fixed volume: 1.01 MPa/K. The full quasi-harmonic approximation, which lets the crystal soften as it swells and here, as a simplification, takes each frequency as a straight line in the strain, gives 4.6 × 10⁻⁶/K, and in insulators tends to overshoot.", "The lowest third of the modes, at 104 cm⁻¹ on average and with 74% of their kinetic energy on As, have a Grüneisen parameter of −0.39, and add −1.0 × 10⁻⁶/K to the mean coefficient. For the middle third (259 cm⁻¹, 58% on As) those are 1.21 and 2.8, and for the highest (355 cm⁻¹, 83% on Al) 1.27 and 2.7. In our test, a finer set of wavevectors typically moved such a parameter by under 0.1, but by up to 0.4, and a frequency by up to 6%.", "Modes with a negative Grüneisen parameter, which stiffen as the crystal swells, take 1.1 × 10⁻⁶/K from the mean coefficient, which is 20% of what the rest adds. They lie at 100 cm⁻¹ on average, with 74% of their kinetic energy on As.", "Zero-point motion changes the static crystal's volume by +0.43%, and warming to 300 K by a further +0.19%, which makes 23.03 Å³ per atom. That takes the bulk modulus from the static crystal's 76.0 GPa to 74.3. The heat capacity at 300 K is 22.0 J/(K·mol of atoms) at constant volume, and 22.0 at constant pressure.", "The calculated modes' frequencies follow, in cm⁻¹ at the volume of 0 K, with each one's Grüneisen parameter under an even pressure in brackets. At q = (1/6, 1/6, 1/6), which stands for 7.4% of the zone: 2 × 49 (−0.29), 105 (1.07), 2 × 351 (1.24), 392 (1.03). At L, which stands for 3.7% of the zone: 2 × 79 (−1.15), 214 (0.87), 2 × 345 (1.39), 369 (1.13). At q = (1/2, 1/6, 1/6), which stands for 22.2% of the zone: 87 (−0.53), 100 (−0.02), 161 (0.98), 337 (1.43), 339 (1.44), 381 (1.03). At q = (1/2, 1/2, 1/6), which stands for 22.2% of the zone: 89 (−0.72), 118 (−0.02), 191 (0.88), 340 (1.43), 340 (1.49), 360 (1.14). At q = (5/6, 1/6, 1/6), which stands for 22.2% of the zone: 105 (−1.00), 129 (−0.44), 202 (1.13), 329 (1.63), 330 (1.62), 374 (1.03). At q = (5/6, 1/2, 1/6), which stands for 22.2% of the zone: 117 (−0.47), 142 (−0.16), 197 (1.06), 329 (1.55), 340 (1.55), 347 (1.19). Here q is in the reciprocal axes of the conventional cell.", "In DFT the crystal is stable at the wavevectors that were calculated, near the volume that zero-point motion gives it, and hasn't been tested elsewhere. It is stable throughout the zone in the learned potentials PET-OMAD, PET-MAD and PET-OMat, on structures that the potentials relaxed and DFT didn't. Left out are defects, melting and other changes of phase, and any anharmonicity beyond the modes' shift with strain."], "on_the_method": {"caveats": ["The wavevectors were chosen by the learned potentials PET-OMAD and PET-MAD, which give 3.7 and 5.0 × 10⁻⁶/K for the mean coefficient, on structures that the potentials relaxed and DFT didn't. In our tests such a set typically missed a denser one's mean coefficient by 1%, and one time in ten by 4%.", "For the middle third (259 cm⁻¹, 58% on As) those are 1.21 and 2.8, and for the highest (355 cm⁻¹, 83% on Al) 1.27 and 2.7. In our test, a finer set of wavevectors typically moved such a parameter by under 0.1, but by up to 0.4, and a frequency by up to 6%."]}}, "run_times": {"this_calculation": ["The learned potential PET-OMAD, relaxation, and quasi-harmonic phonons in supercells (2-atom unit cell): 17 s on 4 vCPUs (AMD EPYC).", "The learned potential PET-MAD, relaxation, and quasi-harmonic phonons in supercells (2-atom unit cell): 24 s on 4 vCPUs (AMD EPYC).", "The learned potential PET-OMat, relaxation, and quasi-harmonic phonons in supercells (2-atom unit cell): 17 s on 4 vCPUs (AMD EPYC).", "r²SCAN single point, 24 runs: from 1 s (2 atoms, 8×8×8 k-mesh) to 48 s (12 atoms, 96 k-points) on 4 vCPUs (Intel Xeon), summing to 10 min.", "r²SCAN single point, 20 runs (12 atoms): from 9 s (100 k-points) to 24 s (96 k-points) on 16 vCPUs (Intel Xeon), summing to 3.6 min.", "Together these used 1.7 vCPU-hours."]}}